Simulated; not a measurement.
{"formula": "PdIn", "space_group": "Cmcm", "property": "electric field gradients and quadrupole couplings", "method": {"name": "r²SCAN", "program": "our DFT code", "known_error": "In our tests on 74 crystals, 83 quadrupole couplings of various elements lay typically 10% from the measured ones, and within 25% four times in five, though small ones can be far off."}, "notes": ["The gradients are for atoms at rest. Vzz is the tensor's principal value of largest size. A coupling is the size of eQVzz/h, for the isotope's tabulated quadrupole moment Q (Stone, IAEA, INDC(NDS)-0833, 2021). A site's number counts its element's sites in the structure's order.", "Spin–orbit coupling is left out, which can move the gradients at and beside In. In our tests it moved some heavy elements' by next to nothing, and Bi's in Bi₂Se₃ by over half."], "caution": "Some of these results are doubtful; see the notes after them.", "structure": {"cell": {"a": 3.207, "b": 19.537, "c": 4.577}, "sites": [["Pd", "4c", 0, 0.0646, 0.25], ["Pd", "4c", 0, 0.8266, 0.25], ["In", "4c", 0, 0.4431, 0.25], ["In", "4c", 0, 0.6862, 0.25]], "relaxed_in": "r²SCAN", "starting_structure": "a calculated one from the Alexandria database"}, "values": {"sites": {"Pd1": {"Vzz_1e21_V_per_m2": 0.87, "asymmetry": 0.14, "isotope": "105Pd", "quadrupole_coupling_size_MHz": 13.9, "highest_NQR_line_MHz": 4.16}, "Pd2": {"Vzz_1e21_V_per_m2": 1.24, "asymmetry": 0.76, "isotope": "105Pd", "quadrupole_coupling_size_MHz": 19.7, "highest_NQR_line_MHz": 5.43}, "In1": {"Vzz_1e21_V_per_m2": 1.42, "asymmetry": 0.85, "Vzz_axis": "along b", "isotope": "115In", "quadrupole_coupling_size_MHz": 26.6, "highest_NQR_line_MHz": 4.16}, "In2": {"Vzz_1e21_V_per_m2": -4.53, "asymmetry": 0.54, "Vzz_axis": "along c", "isotope": "115In", "quadrupole_coupling_size_MHz": 84.5, "highest_NQR_line_MHz": 13.7}}}, "ground_state": {"method": "r²SCAN", "program": "our DFT code", "energy_above_hull_meV_per_atom": 52, "magnetic_order": "none"}, "notes_on_the_results": {"notes": ["At In1, a coarser mesh of k-points changes the gradient by 10%.", "By Löwdin's projections, In1's p orbital along the axis of Vzz holds 0.72 electrons, and the two across it 0.73 each on average; In2's p orbital along the axis of Vzz holds 0.72 electrons, and the two across it 0.66 each on average. These counts move charge from anions to cations, so they compare only between sites with like neighbours, and to about 0.03 electron. In our tests an imbalance of under 0.2 electron followed the gradient poorly.", "The gradient at Pd1 and Pd2 is what is left of large parts that cancel. In our repeats of gradients over 0.3 × 10²¹ V/m² that passed our other checks, our DFT code's and VASP's sizes differed by over a quarter at 3 of 36 sites of Pd and 12 of 55 of Pt.", "At Pd1 and Pd2, a coarser mesh of k-points may change the gradient by up to a quarter, or by 0.04 × 10²¹ V/m² where it is small.", "Where the asymmetry is near 1, Vzz's sign and axis say little.", "The remaining notes are on the crystal's structure and ground state.", "Another structure of this formula, one built by analogy with a form of PdAl, in space group P2_13, lies 52 meV per atom below the crystal.", "Another structure of this formula, one from the Materials Project in space group Pm-3m, lies 46 meV per atom below the crystal."]}, "run_times": {"this_property": ["Our DFT code, r²SCAN single point with electric field gradients, 2 runs (8 atoms): 19 s (1,280 k-points) and 32 s (2,750 k-points) on 16 vCPUs (Intel Xeon).", "Our DFT code, r²SCAN single point (8 atoms, 640 k-points): 41 s on 4 vCPUs (Intel Xeon).", "Together these used 16 vCPU-minutes."]}}